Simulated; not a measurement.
{"formula": "Sc6RhSb2", "space_group": "P-62m", "property": "a calculation that gave no result", "of": {"calculation": "magnetocrystalline anisotropy", "settings": {"functional": "r2SCAN", "self-consistent": false}}, "method": {"name": "magnetocrystalline anisotropy, for the crystal as relaxed in r²SCAN", "program": "dft"}, "caution": "The crystal's structure or ground state is in some doubt; see the notes after the results.", "structure": {"cell": {"a": 7.707, "c": 3.911}, "sites": [["Sc", "3f", 0.3971, 0, 0], ["Sc", "3g", 0.7603, 0, 0.5], ["Rh", "1a", 0, 0, 0], ["Sb", "2d", "1/3", "2/3", 0.5]], "relaxed_in": "r²SCAN", "starting_structure": "a calculated one from the Alexandria database"}, "ground_state": {"method": "r²SCAN", "program": "dft", "energy_above_hull_meV_per_atom": 13, "magnetic_order": "ferromagnetic"}, "notes_on_the_results": {"notes": ["The anisotropy is not settled, since the spins' response to spin–orbit coupling could not be solved.", "The remaining notes are on the crystal's structure and ground state.", "DFT often gives a metal weak moments that the real one lacks, so this one's may not be real."]}, "run_times": {"this_calculation": ["r²SCAN single point with force-theorem magnetic anisotropy, stopped by an error (9 atoms, 250 k-points, spin-polarised): 43 s on 16 vCPUs (AMD EPYC)."]}}